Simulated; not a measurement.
{"formula": "TbTaO4", "space_group": "C2/c", "property": "point defect", "of": {"defect": "Mg on Tb's site"}, "method": {"name": "HSE06 supercell at one k-point, with the atoms held where r²SCAN left them after a search in PBEsol, and corrected for its size", "program": "VASP 6.6.1, with our DFT code for the band gap and the permittivities, and pydefect 0.10.1 for the correction", "known_error": "Only two deep acceptors' levels were checked, which were 0.06 and 0.13 eV deeper than measured; it binds localised holes less deeply than our study in r²SCAN, by up to 2 eV in the widest gaps."}, "notes": ["Charges from +3 to −1 were calculated, in a supercell of 60 atoms whose images lie 9.9 Å apart. There, at one mean-value k-point, away from Γ, VASP relaxed 19 defect structures with PBEsol, and then, with r²SCAN, the best at each charge that the defect held. A relaxation stops, often at its first step in the second functional, once it is predicted to gain under 4 meV more in the first or 8 meV in the second, and that gain is counted. One that runs out of steps may have up to 50 meV left. The size correction (after Kumagai and Oba) uses a static permittivity of 13 to 30 by axis.", "A real Tb ion may take a hole itself, and turn tetravalent, so a state or level that has holes on other atoms may not be real.", "This Mg has no valence electron left to give once the defect's charge is −1, so at +3 the further holes are on the host's atoms. Only the nearest neighbours are listed, so longer bonds may be left out.", "In such a compound of Ta, HSE06's gap may be too wide as well as too narrow, and the levels' depths err with it.", "The remaining notes are on the crystal's structure and ground state.", "Tb is calculated as trivalent, with its 4f electrons held in the core, so their moment and levels are left out. Its PAW file is pslibrary's, regenerated with an added f projector that was set by agreement with VASP.", "Tb's filled 4f level can really lie above the anions' bands, and narrow the gap greatly.", "The gap in r²SCAN is usually too narrow, unless a real 4f level lies inside it.", "The ground state's values with spin–orbit coupling are our DFT code's without it, plus the changes that VASP finds in r²SCAN, since our DFT code can't add it with our PAW files that hold 4f electrons in the core."], "caution": "Some of these results are doubtful; see the notes after them.", "values": {"host_band_gap_eV": 5.71, "stable_charges": [3, -1], "further_charges_may_be_stable": true, "transition_levels": [{"charges": "+3/-1", "above_valence_band_eV": 0.99, "below_conduction_band_eV": 4.72}]}, "structure": {"cell": {"a": 7.01, "b": 10.995, "c": 5.07, "beta": 130.61}, "sites": [["Tb", "4e", 0, 0.1313, 0.25], ["Ta", "4e", 0, 0.6017, 0.25], ["O", "8f", 0.1564, 0.2905, 0.6602], ["O", "8f", 0.2421, 0.4686, 0.21]], "relaxed_in": "r²SCAN", "starting_structure": "a calculated one from the Materials Project"}, "ground_state": {"method": "r²SCAN", "program": "our DFT code", "energy_above_hull_meV_per_atom": 0, "magnetic_order_without_4f_moments": "none"}, "notes_on_the_results": {"notes": ["VASP then ran HSE06 on five of the defect's structures and on the perfect cell, with the atoms held. Those are the states that were stable in r²SCAN or might become so, and the hybrid hasn't tested any other charge. The valence-band top is the perfect cell's highest level, moved by r²SCAN's step from its k-point to the true top, and the gap of 5.7 eV is HSE06's by our DFT code. These values leave out spin–orbit coupling, which narrows the ground state's gap by 0.04 eV. The 4f electrons of Tb are held in the core, so any band edge, level or trapping that they would bring is left out.", "As the Fermi level rises through the gap, the defect's charge goes from +3 to −1. (+3/−1) lies 0.99 eV above the valence-band top and 4.72 eV below the conduction-band bottom. It takes more than one electron at once (negative U), and there the charge +2 lies 0.07 eV higher, +1 lies 0.58 eV higher and 0 lies 0.37 eV higher.", "Counting from the valence-band top, the study from r²SCAN's energies, in the same gap, has (+3/0) at 0.87 eV; (0/−1) at 0.89 eV. That study's energy at a charge of 0 isn't plain r²SCAN's, whose self-interaction tends to spread a carrier. The trapped hole's energy is taken from its orbital, as calculated in the same structure without that carrier.", "At a charge of −1, it has 6 O at 2.11 to 2.47 Å, where Tb had 8 O at 2.31 to 2.46 Å (of which 2 O are now 2.83 Å away), and lies 0.3 Å off the site. At a charge of +3, it has 6 O at 2.01 to 2.23 Å, where Tb had 8 O at 2.31 to 2.46 Å (of which 2 O are now 2.76 to 3.00 Å away), and lies 0.7 Å off the site, and one O atom has moved 1.9 Å off its site, and two O have formed a bond of 1.45 Å.", "At a charge of +2, HSE06 leaves a force of 2.0 eV/Å, net of any in the perfect cell, on an atom of a localised state that misses being stable by 0.07 eV, so that state might gain up to some tenths of an eV by relaxing. With self-interaction taken out, the study in r²SCAN traps a hole 0.89 eV from the valence-band top, at a charge of 0. Methods can differ by half an eV or more on such a carrier, even on one structure.", "Another form of this crystal is 4 meV per atom lower, so this one may be unstable to a distortion that this supercell can't hold."]}, "run_times": {"this_property": ["Our DFT code, r²SCAN single point (12 atoms, 75 k-points): 6 s on 4 vCPUs (AMD EPYC).", "Our DFT code, HSE06 single point with band energies (12 atoms, 45 k-points, bands at 5 k-points): 50 s on 16 vCPUs (AMD EPYC).", "Our DFT code, r²SCAN single point with band energies (12 atoms, 128 k-points, bands at 4 k-points): 6 s on 4 vCPUs (AMD EPYC).", "Our DFT code, r²SCAN DFPT Γ-point phonons, permittivity and Born charges with their ground state (12 atoms, 75 k-points, 144-point k-mesh for the field's response in a reduced basis, 672-point k-mesh for the sum of the electric susceptibility): 3.7 min on 16 vCPUs (AMD EPYC).", "pydefect, finite-size charge corrections, 33 runs: 2 s each on 4 vCPUs, summing to 66 s.", "Its runs, timed or not, include those on the perfect crystal, and the semilocal search for the defect's structures."]}}